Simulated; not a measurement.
{"formula": "TiCrPd6", "space_group": "P4/mmm", "property": "magnetic moments under pressure", "method": {"name": "r²SCAN, from cells of slightly less and more volume with the shape and atoms relaxed, at 0 K", "program": "dft", "known_error": "In our tests of r²SCAN on three strongly magnetic metals, the net moment's fall with pressure was within 12% of the measured one in two of them, but three times too small in YFe₂, and in 29 crystals whose d ln m/d ln V was 1 or more, another meta-GGA found no magnetic order in half, and typically differed by a factor of two in the rest."}, "notes": ["The remaining notes are on the crystal's structure and ground state.", "r²SCAN puts the magnetic metals Cr, Fe and Co too low in energy beside many of their compounds, so one that has been made can seem unstable, most of all where that element is among its competing phases.", "r²SCAN can give a metal moments that are too large, or that the real one lacks, and can choose the wrong order."], "structure": {"cell": {"a": 3.894, "c": 7.817}, "sites": [["Ti", "1a", 0, 0, 0], ["Cr", "1b", 0, 0, 0.5], ["Pd", "1c", 0.5, 0.5, 0], ["Pd", "1d", 0.5, 0.5, 0.5], ["Pd", "4i", 0, 0.5, 0.2447]], "relaxed_in": "r²SCAN", "starting_structure": "a calculated one from the Alexandria database"}, "values": {"log_moment_slope_with_log_volume": 0.6, "hydrostatic_bulk_modulus_GPa": 175}, "ground_state": {"method": "r²SCAN", "program": "dft", "energy_above_hull_meV_per_atom": 2, "magnetic_order": "antiferromagnetic"}, "notes_on_the_results": {"notes": ["With 2% less and more volume (steps of 0.02 in ln V), and the shape and atoms relaxed, in the same magnetic order, the pressure changes by +3.69 and −3.32 GPa, which is a bulk modulus of 175 GPa. Each 1% of volume changes a by 0.33% and c by 0.34%.", "The integral of the spin density's size, which is 0.53 μB per atom, changes by −1.22% when squeezed and by +1.18% when stretched, so d ln m/d ln V is 0.60."]}, "run_times": {"this_property": ["r²SCAN relaxation in a fixed cell, 5 runs (16 atoms, 392 k-points, spin-polarised): from 25 s (1 step) to 35 s (3 steps) on 16 vCPUs (AMD EPYC), summing to 2.6 min."]}}